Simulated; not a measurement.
{"formula": "Mg3Bi2", "space_group": "P-3m1", "property": "point defect", "of": {"defect": "interstitial Mg"}, "method": {"name": "HSE06 supercell at one k-point, with the atoms held where r²SCAN+rVV10 left them after a search in PBEsol, and corrected for its size", "program": "VASP 6.6.1, with our DFT code for the band gap and the permittivities, and pydefect 0.10.1 for the correction"}, "notes": ["Charges from +2 to 0 were calculated, in a supercell of 50 atoms whose images lie 10.9 Å apart. There, at one mean-value k-point, away from Γ, VASP relaxed eight defect structures with PBEsol, and then, with r²SCAN+rVV10, the best at each charge that the defect held. A relaxation stops, often at its first step in the second functional, once it is predicted to gain under 4 meV more in the first or 8 meV in the second, and that gain is counted. One that runs out of steps may have up to 50 meV left. The size correction (after Kumagai and Oba) uses a static permittivity of 27 to 31 by axis, from our DFT code's perturbation theory with r²SCAN. That functional gives this crystal a direct gap of only 0.47 eV, so the permittivity is a rough one, from a coarse k-mesh that avoids the points of high symmetry.", "Only its likeliest places were calculated, so a lower one may have been missed. Only the nearest neighbours are listed, so longer bonds may be left out.", "The remaining notes are on the crystal's structure and ground state.", "Without spin–orbit coupling, the gap in r²SCAN+rVV10 of a compound of Pb, Bi or Po can be far wider than the real one, as it is in PbTe and Bi₂Te₃.", "With spin–orbit coupling a gap in r²SCAN+rVV10 is usually too narrow, so it needn't be nearer the real one than the gap without."], "caution": "Some of these results are doubtful; see the notes after them.", "values": {"host_band_gap_eV": 0.24, "stable_charges": [2, 1, 0], "further_charges_may_be_stable": true, "transition_levels": [{"charges": "+2/+1", "above_valence_band_eV": null, "below_conduction_band_eV": null}, {"charges": "+1/0", "above_valence_band_eV": null, "below_conduction_band_eV": null}]}, "structure": {"cell": {"a": 4.647, "c": 7.373}, "sites": [["Mg", "1a", 0, 0, 0], ["Mg", "2d", "1/3", "2/3", 0.3711], ["Bi", "2d", "1/3", "2/3", 0.7773]], "relaxed_in": "r²SCAN+rVV10", "starting_structure": "a calculated one from the Materials Project"}, "ground_state": {"method": "r²SCAN+rVV10", "program": "our DFT code", "energy_above_hull_meV_per_atom": 0, "magnetic_order": "none"}, "notes_on_the_results": {"notes": ["VASP then ran HSE06 on two of the defect's structures and on the perfect cell, with the atoms held. Those are the states that were stable in r²SCAN or might become so, and the hybrid hasn't tested any other charge. The valence-band top is the perfect cell's highest level, moved by r²SCAN's step from its k-point to the true top, and the gap of 0.2 eV is HSE06's by our DFT code. Spin–orbit coupling is left out, and may narrow that gap by up to about 1 eV.", "A carrier that is widely spread in r²SCAN isn't shown to be localised in the hybrid. In so small a cell its exchange with itself and the size correction then make its level too deep, so that isn't settled.", "As the Fermi level rises through the gap, the defect's charge goes from +2 to +1, then 0. (+2/+1) isn't settled, and came out 0.13 eV above the valence-band top and 0.11 eV below the conduction-band bottom. (+1/0) isn't settled: at a charge of 0, a further electron may well be held like the one before it, but this method can't show by how much. It isn't known whether the defect can turn negative.", "Counting from the valence-band top, the study from r²SCAN+rVV10's energies, in the same gap, has (+2/+1) shallow, about 0.012 eV from the conduction-band bottom by a hydrogen-like model; (+1/0) shallow, under 0.01 eV from the conduction-band bottom by a hydrogen-like model.", "At a charge of +2, it has 6 Mg at 2.99 to 3.07 Å and 6 Bi at 3.14 to 3.57 Å. At a charge of +1, with one unpaired electron, it has 6 Mg at 3.01 to 3.08 Å and 6 Bi at 3.16 to 3.53 Å.", "At a charge of +2 at least one starting structure didn't settle, or rearranged the whole cell, and is left out. That near the valence-band top, and at so high a charge, (+2/+1) may not lie in the gap at all, given the error of the correction for the cell's size.", "The remaining notes are on the crystal's structure and ground state.", "Spin–orbit coupling takes the ground state's density of states at the Fermi level from 0.00 to 0.03 per eV per atom."], "on_the_method": {"known_error": "This sort of defect wasn't checked systematically, but donors' levels deeper than 0.1 eV were 0.3 eV from measured ones on average, and anion vacancies' 0.5 eV."}}, "run_times": {"this_property": ["Our DFT code, r²SCAN single point, 2 runs (5 atoms): 4 s (75 k-points) and 11 s (320 k-points) on 4 vCPUs (Intel Xeon).", "Our DFT code, r²SCAN single point with band energies, 4 runs (5 atoms, 240 k-points): from 4 s (bands at 4 k-points) to 10 s (bands at 118 k-points) on 4 vCPUs, summing to 24 s.", "Our DFT code, HSE06 single point with band energies, 4 runs (5 atoms, 144 k-points): from 16 s (bands at 2 k-points) to 49 s (bands at 4 k-points) on 16 vCPUs, summing to 2.3 min.", "Our DFT code, r²SCAN single point with band energies (5 atoms, 196 k-points, bands at 4 k-points): 6 s on 4 vCPUs (Intel Xeon).", "Our DFT code, r²SCAN DFPT permittivity and Born charges with their ground state (5 atoms, 75 k-points): 2.3 min on 4 vCPUs (Intel Xeon).", "Our DFT code, r²SCAN DFPT Γ-point phonons with their ground state (5 atoms, 75 k-points): 4.1 min on 4 vCPUs (Intel Xeon).", "pydefect, finite-size charge corrections, 9 runs: 2 to 3 s each on 4 vCPUs (AMD EPYC), summing to 21 s.", "Its runs, timed or not, include those on the perfect crystal, and the semilocal search for the defect's structures."]}}